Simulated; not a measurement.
{"conductor": "CoSi2 (fluorite)", "space_group": "Fm-3m (225)", "shape": "a free-standing (110) film", "atoms_in_the_bare_cut's_repeat": "Co4Si8", "cover_on_the_upper_face": "N", "nominal_thickness_nm_at_r²SCAN's_lattice": 0.75, "series": ["The (110) films of CoSi2 (fluorite), with N on the upper face", "Covers on the 0.75 nm (110) film of CoSi2 (fluorite)"], "about": "The ballistic conductance counts the channels that are open along the current, with the atoms at rest. It's the most that this perfect periodic structure could pass, with ideal contacts, and isn't a resistivity: a real line conducts far less once it's longer than a mean free path, and roughness can scatter its surface's states most.", "method": "Plane-wave PAW DFT in VASP, in r²SCAN, PBEsol and RPBE, at 450 eV, with the datasets N, Si and Co, about 13 Å of vacuum and no dipole correction. The structure is r²SCAN's, and in PBEsol and RPBE it's scaled evenly to that method's own bulk volume, without being relaxed again. The self-consistent run, which gives the work function, has a Gaussian smearing of 0.06 eV, and k-points that span 60 Å or more. In its fixed potential we took the bands and their slopes at 884 k-points in r²SCAN, on a mesh that is 3 times as fine near the Fermi level. Our own script then continued each level linearly across its cell of that mesh, found the chemical potential at 300 K, and averaged the number of open channels over the electrons' energies. The bulk's values are calculated likewise, along the same direction. The nominal thickness is that of a layer that holds the conductor's atoms at the bulk's mean volume for an atom. The adsorption energy is over the bare film and half of a molecule of N2, at 0 K and with no zero-point energy, so a negative one binds. 1 fΩ m² is 10⁻¹⁵ Ω m², and one quantum is 77.5 µS.", "structure_found_by": "It's a flat cut through the crystal. It keeps r²SCAN's bulk lattice along its plane, in the shortest repeat. PBEsol relaxed all its atoms, both as cut and from a shaken start with no symmetry. The shaken one ended no lower, to within 5 meV, so r²SCAN then relaxed the other. Longer repeats and other packings weren't searched, so it needn't be the lowest form, and a real film might reconstruct or break up. One N atom in each repeat was then set on the upper face at 6 places in turn, and the whole film was shaken and relaxed in PBEsol. Those ended up to 2.02 eV apart, and r²SCAN relaxed the lowest, in any symmetry that it nearly had and that cost it no energy. It did the same for the next that was over 0.02 eV higher, and this is the lower of the two. Other coverages, other orders and starts beneath the face weren't tried. The cover has one atom in each repeat of the bare film, or 5.0 per nm². It's perfectly ordered, so it changes the bands but scatters nothing. Its atoms lie 3.8 Å apart, in rows that are 5.3 Å apart and run at 0° to [1-10] and 90° to [001]. r²SCAN's relaxation has 0.1 eV of smearing, and k-points that span 40 Å or more. With those it also tried a start with parallel moments and one with mixed signs. No moment of 0.1 μB stayed that lowers the cell by 3 meV, so the final runs start with no spin.", "tests": "Our sums gave free electrons' exact conductance within 1% in one, two and three dimensions, but they can miscount at a node or a small gap, usually upwards, unless the mesh there is very fine. Several metals' bulk conductances are within about 1% of those that a second code, our DFT code, gave by another method, and CoSi's and CuAl2's within 3%. A finer mesh moved most tested bulks' by at most about 1%. In seven films, of Cu, Ru, Mo, NiAl, MoP, CoSi and NbAs, a cutoff of 600 eV, 5 Å more vacuum, denser k-points or a finer mesh for the bands moved r²SCAN's conductance by at most 1.1%, its excess energy by 0.4% and its work function by 0.03 eV (0.7%). ", "lab_check": "The conductance hasn't been checked against measurements. The work functions missed our check, on 24 clean faces of ten elements, in films of 1.5 nm or more, against Derry, Kern and Worth's recommended values (as arXiv:1902.07811 quotes them). On average r²SCAN's were 0.28 eV (5.9%) off, PBEsol's 0.20 eV (4.2%) and RPBE's 0.41 eV (8.7%), mostly too low, where our mark was 5%. Their changes between faces were 38 to 43% off, against a mark of 35%, though about 89% had the right sign.", "results": {"r²SCAN": {"ballistic_conductance_along": {"[1-10]": {"in_quanta_of_2e2_over_h_per_nm_of_width": 4.91, "per_area_of_the_cross_section_per_fOhm_m2": 0.507, "the_bulk's_per_fOhm_m2": 0.799, "over_the_bulk's": 0.634, "over_the_bare_film's": 0.667, "quanta_with_the_chemical_potential_shifted_by_eV": {"-0.2": 5.09, "-0.1": 5.14, "+0.1": 6.03, "+0.2": 5.12}, "conductivity_over_the_bulk's_if_all_states_had_one_lifetime": 0.406}, "[001]": {"in_quanta_of_2e2_over_h_per_nm_of_width": 4.2, "per_area_of_the_cross_section_per_fOhm_m2": 0.433, "the_bulk's_per_fOhm_m2": 0.793, "over_the_bulk's": 0.546, "over_the_bare_film's": 0.647, "quanta_with_the_chemical_potential_shifted_by_eV": {"-0.2": 4.62, "-0.1": 4.97, "+0.1": 4.44, "+0.2": 4.21}, "conductivity_over_the_bulk's_if_all_states_had_one_lifetime": 0.225}}, "density_of_states_at_the_chemical_potential_per_eV_and_atom_of_the_conductor": 0.478, "the_bulk's_density_of_states": 0.32, "mean_of_the_two_faces'_work_functions_eV": 5.26, "adsorption_energy_eV_per_atom": -0.06}, "PBEsol": {"lengths_scaled_by": 0.9999, "ballistic_conductance_along": {"[1-10]": {"in_quanta_of_2e2_over_h_per_nm_of_width": 5.21, "per_area_of_the_cross_section_per_fOhm_m2": 0.538, "the_bulk's_per_fOhm_m2": 0.804, "over_the_bulk's": 0.669, "over_the_bare_film's": 0.704, "quanta_with_the_chemical_potential_shifted_by_eV": {"-0.2": 5.03, "-0.1": 5.54, "+0.1": 6.16, "+0.2": 5.21}, "conductivity_over_the_bulk's_if_all_states_had_one_lifetime": 0.417}, "[001]": {"in_quanta_of_2e2_over_h_per_nm_of_width": 4.37, "per_area_of_the_cross_section_per_fOhm_m2": 0.45, "the_bulk's_per_fOhm_m2": 0.806, "over_the_bulk's": 0.559, "over_the_bare_film's": 0.651, "quanta_with_the_chemical_potential_shifted_by_eV": {"-0.2": 4.33, "-0.1": 5.09, "+0.1": 4.63, "+0.2": 4.16}, "conductivity_over_the_bulk's_if_all_states_had_one_lifetime": 0.222}}, "density_of_states_at_the_chemical_potential_per_eV_and_atom_of_the_conductor": 0.547, "the_bulk's_density_of_states": 0.337, "mean_of_the_two_faces'_work_functions_eV": 5.23, "adsorption_energy_eV_per_atom": -0.04}, "RPBE": {"lengths_scaled_by": 1.0134, "ballistic_conductance_along": {"[1-10]": {"in_quanta_of_2e2_over_h_per_nm_of_width": 4.96, "per_area_of_the_cross_section_per_fOhm_m2": 0.505, "the_bulk's_per_fOhm_m2": 0.783, "over_the_bulk's": 0.645, "over_the_bare_film's": 0.684, "quanta_with_the_chemical_potential_shifted_by_eV": {"-0.2": 5.05, "-0.1": 5.3, "+0.1": 6.06, "+0.2": 5.05}, "conductivity_over_the_bulk's_if_all_states_had_one_lifetime": 0.411}, "[001]": {"in_quanta_of_2e2_over_h_per_nm_of_width": 4.29, "per_area_of_the_cross_section_per_fOhm_m2": 0.436, "the_bulk's_per_fOhm_m2": 0.787, "over_the_bulk's": 0.555, "over_the_bare_film's": 0.653, "quanta_with_the_chemical_potential_shifted_by_eV": {"-0.2": 4.37, "-0.1": 5.01, "+0.1": 4.55, "+0.2": 4.19}, "conductivity_over_the_bulk's_if_all_states_had_one_lifetime": 0.231}}, "density_of_states_at_the_chemical_potential_per_eV_and_atom_of_the_conductor": 0.549, "the_bulk's_density_of_states": 0.354, "mean_of_the_two_faces'_work_functions_eV": 5.05, "adsorption_energy_eV_per_atom": 0.26}}, "agreement_on_the_conductance_per_area": {"[1-10]": {"range_across_methods_as_percent_of_their_mean": 6, "it_is": "below the bulk's in every method"}, "[001]": {"range_across_methods_as_percent_of_their_mean": 4, "it_is": "below the bulk's in every method"}}, "inside_the_film": {"about": "In r²SCAN. The shares of the conductance along [1-10] weigh each state by its projections on the atoms' spheres, which favour d orbitals.", "layers": 4, "spacings_of_the_top_layers_in_the_bulk_and_here_A": [[1.878, 1.887], [1.878, 1.869], [1.878, 1.841]], "the_cover": {"atoms_per_nm2": 5.0, "height_over_the_conductor's_highest_atom_A": 0.8, "bonds_within_1.25_times_its_shortest_A": {"Si": [1.65, 1.65]}, "percent_of_the_conductance": 4.1}, "percent_of_the_conductance_by_layer_from_the_top": [["CoSi2", 28.0], ["CoSi2", 25.5], ["CoSi2", 17.2], ["CoSi2", 25.2]]}, "structure_in_r²SCAN": {"repeat_A": [[3.757, 0.0, 0.0], [0.0, 5.3132, 0.0]], "currents'_directions": {"[1-10]": [1.0, 0.0, 0.0], "[001]": [0.0, 1.0, 0.0]}, "atoms_A": [["Si", 0.135, 3.987, 7.406], ["Si", 0.135, 1.324, 7.406], ["Co", 2.013, 2.655, 7.376], ["Si", 2.013, 1.332, 9.221], ["Si", 2.013, 3.979, 9.221], ["Co", 0.135, -0.001, 9.269], ["Si", 0.135, 3.966, 11.094], ["Si", 0.135, 1.345, 11.094], ["Co", 2.013, 2.655, 11.128], ["Si", 2.013, 1.209, 13.072], ["Si", 2.013, 4.102, 13.072], ["Co", 0.135, -0.001, 12.835], ["N", -1.743, 2.655, 13.874]]}, "run_times": ["r²SCAN relaxation of a bulk crystal, in VASP, 2 runs (3 atoms): 20 to 49 s each on 16 vCPUs (AMD EPYC).", "r²SCAN bands of a bulk crystal, in VASP (3 atoms): 301 s on 32 vCPUs (AMD EPYC).", "PBEsol relaxation of a bulk crystal, in VASP, 2 runs (3 atoms): 12 to 26 s each on 16 vCPUs (AMD EPYC).", "PBEsol bands of a bulk crystal, in VASP (3 atoms): 138 s on 32 vCPUs (AMD EPYC).", "RPBE relaxation of a bulk crystal, in VASP, 2 runs (3 atoms): 9 to 20 s each on 16 vCPUs (AMD EPYC).", "RPBE bands of a bulk crystal, in VASP (3 atoms): 169 s on 32 vCPUs (AMD EPYC).", "PBEsol relaxation of a film, in VASP, 10 runs (12 to 13 atoms): 74 to 1,622 s each on 16 vCPUs (AMD EPYC, Intel Xeon).", "r²SCAN relaxation of a film, in VASP, 4 runs (12 to 13 atoms): 393 to 1,164 s each on 16 vCPUs (AMD EPYC).", "r²SCAN single point of a film, in VASP, 7 runs (12 to 13 atoms): 448 to 1,004 s each on 16 vCPUs (AMD EPYC, Intel Xeon).", "r²SCAN bands of a film, in VASP, 2 runs (12 to 13 atoms): 4,240 to 5,594 s each on 16 vCPUs (AMD EPYC, Intel Xeon).", "r²SCAN single point of a bulk crystal, in VASP (3 atoms): 218 s on 16 vCPUs (AMD EPYC).", "PBEsol bands of a film, in VASP, 2 runs (12 to 13 atoms): 2,248 to 2,882 s each on 16 vCPUs (Intel Xeon).", "PBEsol single point of a bulk crystal, in VASP (3 atoms): 67 s on 16 vCPUs (AMD EPYC).", "RPBE bands of a film, in VASP, 2 runs (12 to 13 atoms): 2,045 to 3,669 s each on 16 vCPUs (AMD EPYC).", "RPBE single point of a bulk crystal, in VASP (3 atoms): 69 s on 16 vCPUs (AMD EPYC).", "PBEsol relaxation of a film, in VASP, which ended unfinished, 2 runs (13 atoms): 1,238 to 1,261 s each on 16 vCPUs (AMD EPYC).", "r²SCAN relaxation of a molecule, in VASP, 2 runs (2 atoms): 21 to 35 s each on 16 vCPUs (AMD EPYC).", "r²SCAN single point of a molecule, in VASP (2 atoms): 20 s on 16 vCPUs (AMD EPYC).", "PBEsol single point of a film, in VASP (12 atoms): 148 s on 16 vCPUs (AMD EPYC).", "PBEsol relaxation of a molecule, in VASP, 2 runs (2 atoms): 8 to 25 s each on 16 vCPUs (AMD EPYC, Intel Xeon).", "PBEsol single point of a molecule, in VASP (2 atoms): 11 s on 16 vCPUs (AMD EPYC).", "RPBE single point of a film, in VASP (12 atoms): 154 s on 16 vCPUs (AMD EPYC).", "RPBE relaxation of a molecule, in VASP, 2 runs (2 atoms): 7 to 18 s each on 16 vCPUs (AMD EPYC, Intel Xeon).", "RPBE single point of a molecule, in VASP (2 atoms): 19 s on 16 vCPUs (AMD EPYC)."]}